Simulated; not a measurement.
{"formula": "Cs2LiPuBr6", "space_group": "P-3m1", "property": "band gap", "method": {"name": "HSE06, without phonons or spin–orbit coupling", "program": "dft", "known_error": "We have no test on such magnets, and in our tests on four magnetic dioxides of actinides HSE06 missed the measured gap by 0.3 eV on average."}, "notes": ["Whether the gap is direct is judged in the zone of the magnetic cell, which is twice as large as the crystal's primitive cell and folds its bands.", "Spin–orbit coupling, which is left out, splits a partly filled f shell, and may change this gap markedly.", "The remaining notes are on the crystal's structure and ground state.", "A partly filled 5f shell has several states in r²SCAN, and a calculation can end in one that is up to 0.1 eV per atom above the lowest, with another gap and another ranking of the magnetic orders.", "r²SCAN puts the filled 5f levels of plutonium too high and the empty ones too low, so the real gap may be much wider than r²SCAN's, as it was by 1.5 to 2 eV in our tests of three dioxides.", "r²SCAN+rVV10 can choose the wrong magnetic order, or give one to a crystal that really has none."], "caution": "The crystal's structure or ground state is in some doubt; see the notes after the results.", "structure": {"cell": {"a": 7.679, "c": 6.735}, "sites": [["Cs", "2d", "1/3", "2/3", 0.2382], ["Li", "1a", 0, 0, 0], ["Pu", "1b", 0, 0, 0.5], ["Br", "6i", 0.168, 0.832, 0.7618]], "relaxed_in": "r²SCAN+rVV10", "starting_structure": "a calculated one from the Alexandria database"}, "values": {"band_gap_eV": 3.53, "gap_type": "indirect, but nearly direct", "least_direct_gap_eV": 3.54, "band_gap_with_spin_orbit_eV": null}, "ground_state": {"method": "r²SCAN+rVV10", "program": "dft", "energy_above_hull_meV_per_atom": 11, "band_gap_eV": 1.04, "band_gap_with_spin_orbit_eV": 0.92, "magnetic_order": "antiferromagnetic"}, "notes_on_the_results": {"notes": ["HSE06 with spin–orbit coupling isn't set up here for magnets. The change that the coupling makes in r²SCAN+rVV10 would leave a gap of 3.40 eV, but what it does to this partly filled shell there needn't hold in HSE06.", "The remaining notes are on the crystal's structure and ground state.", "The crystal lies 11 meV per atom above another structure of this formula, one built by analogy with a form of Cs₂LiCeBr₆, in space group Fm-3m.", "The ground state's moments on plutonium are the spins alone, without the orbital moments that spin–orbit coupling brings. The real moments on plutonium, and their order, may be quite different, or they may vanish."]}, "run_times": {"this_property": ["HSE06 single point with band energies, 2 runs (20 atoms, 16 k-points, bands at 6 k-points, spin-polarised): 5.5 to 16 min each on 32 vCPUs.", "PBEsol+U single point, 2 runs (20 atoms, 9 k-points, spin-polarised): 29 s to 3.5 min each on 4 vCPUs (Intel Xeon).", "PBEsol+U search for the lowest filling of the orbitals (20 atoms, 9 k-points, spin-polarised, light settings): 2.5 min on 4 vCPUs (Intel Xeon).", "Together these used 12 vCPU-hours."]}}